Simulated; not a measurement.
{"formula": "Ta4Nb2W5", "space_group": "P-1", "property": "plasma frequency and Fermi velocity", "method": {"name": "r²SCAN", "program": "The DFT code and BoltzTraP2 26.3.1", "known_error": "In our tests on 28 metals, its plasma frequencies missed the measured ones by 13% in the median and were mostly too high, most of all in the magnets Fe and FeSn, at 1.7 and 2.6 times the measured."}, "notes": ["The sums over the Fermi surface are at 300 K, without spin–orbit coupling. The plasma frequency is Drude's, unscreened. All electrons are taken to have one mean free path λ, which isn't calculated. Correlations that make electrons heavier are left out."], "caution": "Some of these results are doubtful; see the notes after them.", "values": {"plasma_frequency_eV": 6.26, "rms_fermi_velocity_1e5_m_per_s": 5.53, "resistivity_times_mean_free_path_1e-16_ohm_m2": 8.0, "lowest_plasma_frequency_eV": 5.85, "highest_plasma_frequency_eV": 6.61, "resistivity_times_mean_free_path_along_best_axis_1e-16_ohm_m2": 7.03, "resistivity_times_mean_free_path_along_worst_axis_1e-16_ohm_m2": 9.29}, "structure": {"cell": {"a": 2.82, "b": 7.023, "c": 9.526, "alpha": 92.21, "beta": 95.35, "gamma": 97.87}, "sites": [["Ta", "2i", 0.1777, 0.6411, 0.9068], ["Ta", "2i", 0.3639, 0.2701, 0.8168], ["Nb", "2i", 0.0952, 0.8173, 0.4551], ["W", "1a", 0, 0, 0], ["W", "2i", 0.2763, 0.4529, 0.3653], ["W", "2i", 0.4485, 0.0937, 0.272]], "relaxed_in": "r²SCAN", "starting_structure": "a calculated one from the Alexandria database"}, "ground_state": {"method": "r²SCAN", "program": "dft", "energy_above_hull_meV_per_atom": 46, "magnetic_order": "none"}, "notes_on_the_results": {"notes": ["The plasma frequency is 6.61 eV at 26° from a, 6.29 at 23° from [110] and 5.85 at 11° from [011], with a root mean square of 6.26. On their own k-mesh, these sums have 0.83 states per eV and atom at the Fermi level.", "The resistivity times λ is 7.03 × 10⁻¹⁶ Ω m² at 20° from a, 7.99 at 22° from [110] and 9.29 at 11° from [011], with a harmonic mean of 8.00.", "These figures aren't quite converged: between the two densest k-meshes that were used, the lowest, the middle and the highest plasma frequency differ by 0.26, 0.24 and 0.17 eV, and their root mean square by 4%.", "A check of the slopes at some points suggests that the interpolation makes the plasma frequency about 4% too low."]}, "run_times": {"this_property": ["r²SCAN single point with band energies, 23 runs (11 atoms, 264 k-points): from 19 s (bands at 228 k-points) to 53 s (bands at 1,229 k-points) on 16 vCPUs, summing to 13 min.", "BoltzTraP2, band interpolation and Boltzmann transport, 3 runs (11 atoms, 10 bands): from 9 s (228 irreducible k-points) to 21 s (1,602 irreducible k-points) on 4 vCPUs (AMD EPYC), summing to 40 s.", "BoltzTraP2, band interpolation and Boltzmann transport, 2 runs (11 atoms, 10 bands): 59 s (4,510 irreducible k-points) and 10 min (13,521 irreducible k-points) on 32 vCPUs (AMD EPYC).", "Together these used 9.5 vCPU-hours."]}}